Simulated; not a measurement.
{"film": "amorphous HfSiO₄", "gas": "H₂", "bond": "Si–O", "reaction": "Si–O + H₂ → Si–H + H–O", "method": "Plane-wave PAW DFT in VASP 6.6.1, at Γ, in fixed periodic cells with one molecule and no spin. The learned potential PET-MAD, with D3(BJ), proposed paths from each bond's roomiest sides, chose the bonds that DFT repeats, and chose the optimiser's steps. r²SCAN+rVV10 converged every minimum and saddle on its own forces at 400 eV, and relaxed down both sides of each saddle. Vibrations, and the energies that an outcome or a doubt quotes, are also at those settings. The other energies are single points at those structures, at 600 eV and with harder PAW datasets for most non-metals, in r²SCAN+rVV10, r²SCAN, rev-vdW-DF2 and PBE0-D3(BJ), of which the last three may prefer other structures. The top and the products were also tried as a triplet and with opposed spins, in r²SCAN+rVV10.", "cells": "The film is modelled by 6 periodic cells, with no surface, which were chosen from 8 for a low energy, a wide gap and few dangling bonds. First the learned potential PET-MAD-S 1.6 quenched them from the melt at a median of about 70 K/ps, with springs to keep hot anions from pairing. r²SCAN, in an earlier build of our DFT code, then aged each by keeping whichever of over 100 local disturbances lowered it, and r²SCAN+rVV10 relaxed it to zero stress. This record uses 3 of them, with their atoms relaxed again in VASP.", "atoms_in_a_cell": {"Hf": 18, "O": 72, "Si": 18}, "check_against_measurements": "These reactions missed our check against the literature, which is thin, and covers only H₂O and H₂ at Si–O, Ge–O, Si–Si and Si–N. With zero-point energies, r²SCAN+rVV10's lowest energies of reaction were 0.5 to 1.6 eV under four measured enthalpies, in silica, a sodium silicate and amorphous silicon, with one sign right. That mean error of 1.1 eV, or 530% of their size, misses both our first mark of 35% and the looser 0.3 eV that replaced it. Looking afterwards, we found each measured value between our lowest and typical ones, so these quickly made cells' most strained bonds are probably weaker than those that such measurements see. Only two of three measured orders were right, as H₂ came out harder to free from silicon than from its nitride. Two barriers met their mark of 25% on average, which says little: H₂'s release from silicon was 36% too high, and SiO₂'s typical barrier for H₂O matched a value that a model only extrapolates from the growth of cracks.", "known_errors": "In 14 such reactions of small molecules, all four functionals put the top too low against CCSD(T), by 0.16 to 0.23 eV on average (12 to 18%). So their agreement doesn't bound the error, and a rate may be 10³ to 10⁴ times too high at 25 °C, though tunnelling would raise the true one. Their energies of reaction were 0.03 to 0.05 eV off (4 to 8%). At 26 bonds in films, none of them a sulphide or selenide, our second DFT code agreed in r²SCAN+rVV10 to about 0.01 eV (1 to 2%). So did a 2×2×2 mesh, but for In₂O₃ and silicon's Si–Si, where it was 0.05 to 0.08 eV higher (3 to 13%). The search can miss the molecule's lowest pose near a bond, which leaves a barrier too low. The rest is by the learned potential. In a cell twice as wide, tops moved by 0.05 eV on average (3%) and products by 0.08 eV (13%), mostly down. The choice of random bonds leaves a typical value unsure by about 0.2 eV (11% of a top, and 27% of an energy of reaction), and a lowest value depends on these cells' few most strained bonds. The search is less sure in a film with a metal. In three of six such cases, twice the effort found a top or products 0.3 to 0.4 eV lower (about half the lowest values' mean size). It moved medians by up to 0.4 eV (45% of their mean size) for H₂O, and by up to 1.9 eV (160%) for HBr in Al₂O₃, so a large molecule's typical values in a dense film mean little.", "definitions": "The molecule H–Y splits across one of the film's bonds M–X, to give M–Y and X–H. Here M is Si, X is O, and Y is the molecule's other H. In a silicate X may have no second Si, so that the reaction there cuts no bridge between two Si. Energies over the free gas include the strain of making room in a cell of fixed volume, which a surface would spare, and which can outweigh the bonds' own energies in a dense film or for a large molecule. The molecule reacts alone, inside the film. A second molecule, a surface, a charge or a radical can lower the barrier greatly. Other reactions, as where H goes to an atom that isn't bonded to M, weren't searched, and may be easier or end lower. These products too may lie lower once they have moved further apart. The top is the path's highest saddle, and the barrier counts from the lowest minimum found before it, which is usually the intact molecule near the bond or bound to M. Its way through the film to that minimum isn't included, and may be the slower step. The potential also proposed other forms of the molecule and of the products near the path's two ends, and the ways between those and the path weren't followed. The energy of reaction is that of the products' lowest form found. Where the film relaxed lower once the gas was taken away, energies count from that. Rates are for one bond, by harmonic transition-state theory, with no tunnelling or back reaction. Only the molecule, M, X and X's own H vibrate, none more softly than 60 cm⁻¹. A prefactor goes with the barrier as given, and so holds the zero-point term. The rate at 1 bar is the rate once there times the chance that a molecule is there, in equilibrium with an ideal gas, and free energies have each gas at 1 bar. The film needn't last at these temperatures.", "search": "The cells have 217 such bonds. The potential searched 24 at random, and 24 more whose tops or products were their cell's lowest in a quicker look at the rest. At the random ones it found a saddle at 22 and products that didn't last at 2. Those counts aren't DFT's.", "summary_eV": {"the lowest top over the free gas": {"r²SCAN+rVV10": 1.46, "r²SCAN": 1.58, "rev-vdW-DF2": 1.44, "PBE0-D3(BJ)": 1.43, "note": "M and X stay bonded."}, "the barrier at the bond with the lowest top": {"r²SCAN+rVV10": 1.27, "r²SCAN": 1.28, "rev-vdW-DF2": 1.17, "PBE0-D3(BJ)": 1.27, "note": "M and X stay bonded."}, "the lowest energy of reaction": {"r²SCAN+rVV10": 0.2, "r²SCAN": 0.31, "rev-vdW-DF2": 0.26, "PBE0-D3(BJ)": 0.06, "note": "M and X stay bonded."}, "a typical top over the free gas": {"r²SCAN+rVV10": 2.56, "r²SCAN": 2.69, "rev-vdW-DF2": 2.51, "PBE0-D3(BJ)": 2.55, "note": "It's over 3 bonds. M and X stay bonded at 1 of them. A doubt at one of them: The path's stretches weren't all joined by saddles' own descents, so it may have a further hump. A doubt at one of them: The path's stretches weren't all joined by saddles' own descents, so it may have a further hump."}, "a typical barrier": {"r²SCAN+rVV10": 2.63, "r²SCAN": 2.65, "rev-vdW-DF2": 2.55, "PBE0-D3(BJ)": 2.65, "note": "It's over 3 bonds. M and X stay bonded at 1 of them. A doubt at one of them: The path's stretches weren't all joined by saddles' own descents, so it may have a further hump. A doubt at one of them: The path's stretches weren't all joined by saddles' own descents, so it may have a further hump."}, "a typical energy of reaction": {"r²SCAN+rVV10": 1.5, "r²SCAN": 1.62, "rev-vdW-DF2": 1.45, "PBE0-D3(BJ)": 1.42, "note": "It's over 3 bonds. M and X stay bonded at 1 of them."}}, "methods_agree_on": {"the sign of the lowest energy of reaction": true, "the sign of a typical energy of reaction": true, "the order of the bonds' tops": true, "the order of their energies of reaction": true}, "bonds": [{"cell": 1, "atoms_M_and_X": [102, 82], "chosen_for": "being typical", "outcome": "The path has one saddle.", "over_the_free_gas_and_the_bare_film_eV": {"before the top": {"r²SCAN+rVV10": -0.08, "r²SCAN": 0.02, "rev-vdW-DF2": -0.08, "PBE0-D3(BJ)": -0.11}, "top": {"r²SCAN+rVV10": 2.56, "r²SCAN": 2.68, "rev-vdW-DF2": 2.5, "PBE0-D3(BJ)": 2.55}, "products": {"r²SCAN+rVV10": 1.29, "r²SCAN": 1.43, "rev-vdW-DF2": 1.22, "PBE0-D3(BJ)": 1.22}}, "barrier_eV": {"r²SCAN+rVV10": 2.64, "r²SCAN": 2.65, "rev-vdW-DF2": 2.58, "PBE0-D3(BJ)": 2.66}, "r²SCAN+rVV10": {"zero-point_energies_to_add_eV": {"before the top": 0.07, "top": 0.13, "products": 0.25}, "top's_imaginary_wavenumber_with_the_rest_of_the_film_held_per_cm": 1021, "bare_film": {"M's_neighbours_Å": "O 1.61, O 1.62, O 1.62, O 1.63", "X's_neighbours_Å": "Si 1.60, Si 1.62", "angles_at_X_from_M_degrees": [133], "distances_Å": {"M–X": 1.62}, "Bader_charges": {"M": 3.25, "X": -1.62}, "gap_at_Γ_eV": {"r²SCAN+rVV10": 4.64, "PBE0-D3(BJ)": 6.57}}, "before the top": {"distances_Å": {"M–X": 1.62, "M–Y": 3.35, "Y–H": 0.74, "X–H": 3.07}, "Bader_charges": {"M": 3.25, "X": -1.63, "Y": 0.0, "H": 0.0}, "Y's_neighbours_Å": "H 0.74", "gap_at_Γ_eV": {"r²SCAN+rVV10": 4.64, "PBE0-D3(BJ)": 6.58}}, "top": {"distances_Å": {"M–X": 1.91, "M–Y": 1.65, "Y–H": 1.06, "X–H": 1.18}, "Bader_charges": {"M": 3.2, "X": -1.49, "Y": -0.55, "H": 0.48}, "gap_at_Γ_eV": {"r²SCAN+rVV10": 4.18, "PBE0-D3(BJ)": 5.94}}, "products": {"distances_Å": {"M–X": 2.82, "M–Y": 1.46, "Y–H": 3.22, "X–H": 0.97}, "Bader_charges": {"M": 3.12, "X": -1.45, "Y": -0.65, "H": 0.66}, "Y's_neighbours_Å": "Si 1.46", "other_bonds_changed": {"made": {"Hf–O": 1}}, "gap_at_Γ_eV": {"r²SCAN+rVV10": 4.61, "PBE0-D3(BJ)": 6.5}}, "atoms_about_M_at_the_top_Å": "Si(M) 0.00 0.00 0.00; O 0.61 -0.42 1.45; O -0.82 -1.17 -0.81; O 1.20 0.14 -1.11; H(Y) 0.22 1.61 0.24; H(H) -0.74 1.51 0.67; O(X) -1.61 0.72 0.72; Si -2.83 1.18 -0.26; O -2.10 1.67 -1.66; O 2.99 2.02 0.14; O -3.86 -0.01 -0.57; O 1.00 3.89 -0.02; O 1.59 2.88 2.31; Si 2.19 3.27 0.88; O -3.59 2.47 0.35", "rates": {"25 °C": {"log10_prefactor_per_s": 10.6, "log10_rate_once_there_per_s": -34.1, "log10_rate_at_1_bar_per_s": -38.0, "its_range_over_the_methods": [-40.0, -37.0], "free_energy_of_reaction_eV": 1.83}, "400 °C": {"log10_prefactor_per_s": 10.6, "log10_rate_once_there_per_s": -9.2, "log10_rate_at_1_bar_per_s": -13.3, "its_range_over_the_methods": [-14.1, -12.8], "free_energy_of_reaction_eV": 2.29}, "900 °C": {"log10_prefactor_per_s": 10.4, "log10_rate_once_there_per_s": -0.9, "log10_rate_at_1_bar_per_s": -4.9, "its_range_over_the_methods": [-5.4, -4.6], "free_energy_of_reaction_eV": 2.9}}}}, {"cell": 2, "atoms_M_and_X": [95, 31], "chosen_for": "being typical", "outcome": "The path has one saddle. The barrier counts from another minimum of the molecule's, which lies 0.35 eV under the path's start.", "over_the_free_gas_and_the_bare_film_eV": {"before the top": {"r²SCAN+rVV10": -0.08, "r²SCAN": 0.03, "rev-vdW-DF2": -0.03, "PBE0-D3(BJ)": -0.1}, "top": {"r²SCAN+rVV10": 2.58, "r²SCAN": 2.7, "rev-vdW-DF2": 2.61, "PBE0-D3(BJ)": 2.55}, "products": {"r²SCAN+rVV10": 1.41, "r²SCAN": 1.52, "rev-vdW-DF2": 1.45, "PBE0-D3(BJ)": 1.3}}, "barrier_eV": {"r²SCAN+rVV10": 2.66, "r²SCAN": 2.67, "rev-vdW-DF2": 2.64, "PBE0-D3(BJ)": 2.66}, "r²SCAN+rVV10": {"zero-point_energies_to_add_eV": {"before the top": 0.08, "top": 0.15, "products": 0.28}, "top's_imaginary_wavenumber_with_the_rest_of_the_film_held_per_cm": 743, "bare_film": {"M's_neighbours_Å": "O 1.60, O 1.62, O 1.65, O 1.67", "X's_neighbours_Å": "Si 1.65, Hf 2.05, Hf 2.59", "angles_at_X_from_M_degrees": [95, 127], "distances_Å": {"M–X": 1.65}, "Bader_charges": {"M": 3.23, "X": -1.5}, "gap_at_Γ_eV": {"r²SCAN+rVV10": 4.76, "PBE0-D3(BJ)": 6.71}}, "before the top": {"distances_Å": {"M–X": 1.65, "M–Y": 5.99, "Y–H": 0.75, "X–H": 5.09}, "Bader_charges": {"M": 3.23, "X": -1.51, "Y": -0.02, "H": 0.02}, "Y's_neighbours_Å": "H 0.75", "gap_at_Γ_eV": {"r²SCAN+rVV10": 4.78, "PBE0-D3(BJ)": 6.73}}, "top": {"distances_Å": {"M–X": 2.33, "M–Y": 1.66, "Y–H": 0.88, "X–H": 1.41}, "Bader_charges": {"M": 3.18, "X": -1.3, "Y": -0.38, "H": 0.28}, "other_bonds_changed": {"made": {"Si(M)–H(H)": 1}}, "gap_at_Γ_eV": {"r²SCAN+rVV10": 4.66, "PBE0-D3(BJ)": 6.61}}, "products": {"distances_Å": {"M–X": 2.79, "M–Y": 1.47, "Y–H": 1.88, "X–H": 0.98}, "Bader_charges": {"M": 3.13, "X": -1.33, "Y": -0.69, "H": 0.63}, "Y's_neighbours_Å": "Si 1.47", "other_bonds_changed": {"parted": {"Hf–O": 1}}, "gap_at_Γ_eV": {"r²SCAN+rVV10": 4.66, "PBE0-D3(BJ)": 6.61}}, "atoms_about_M_at_the_top_Å": "Si(M) 0.00 0.00 0.00; O -0.69 0.70 1.25; O -0.82 -1.31 -0.38; O 1.59 -0.21 0.30; H(Y) -0.06 1.54 -0.61; H(H) 0.30 1.13 -1.30; O(X) 0.60 0.12 -2.25; Si 2.30 -0.01 1.78; Si -0.20 -2.79 -0.82; O 1.25 -2.50 -1.44; O -2.32 1.00 -2.00; Hf 2.47 -1.12 -2.14; Hf -1.00 0.57 -3.35; O 2.00 2.81 -0.90; O -2.34 2.92 -0.37; O 3.50 0.54 -1.63; Si 3.03 2.04 -1.83; O -0.15 2.70 -3.53; O 2.49 1.96 -3.45; O 2.65 -0.72 -4.18; O 0.31 -0.23 -5.21", "rates": {"25 °C": {"log10_prefactor_per_s": 10.8, "log10_rate_once_there_per_s": -34.2, "log10_rate_at_1_bar_per_s": -38.6, "its_range_over_the_methods": [-40.6, -38.1], "free_energy_of_reaction_eV": 1.99}, "400 °C": {"log10_prefactor_per_s": 11.0, "log10_rate_once_there_per_s": -8.9, "log10_rate_at_1_bar_per_s": -13.4, "its_range_over_the_methods": [-14.3, -13.2], "free_energy_of_reaction_eV": 2.48}, "900 °C": {"log10_prefactor_per_s": 10.9, "log10_rate_once_there_per_s": -0.5, "log10_rate_at_1_bar_per_s": -4.9, "its_range_over_the_methods": [-5.4, -4.8], "free_energy_of_reaction_eV": 3.15}}}, "doubts": ["Some of these results are doubtful; see the notes after them."], "notes_on_the_results": {"doubts": ["The path's stretches weren't all joined by saddles' own descents, so it may have a further hump."]}}, {"cell": 2, "atoms_M_and_X": [105, 53], "chosen_for": "being typical", "outcome": "The path has 2 saddles. The products' lowest form is 0.16 eV under the path's own end. M and X stay bonded in the products.", "over_the_free_gas_and_the_bare_film_eV": {"before the top": {"r²SCAN+rVV10": -0.04, "r²SCAN": 0.07, "rev-vdW-DF2": -0.01, "PBE0-D3(BJ)": -0.08}, "top": {"r²SCAN+rVV10": 2.55, "r²SCAN": 2.69, "rev-vdW-DF2": 2.42, "PBE0-D3(BJ)": 2.55}, "products": {"r²SCAN+rVV10": 1.8, "r²SCAN": 1.93, "rev-vdW-DF2": 1.67, "PBE0-D3(BJ)": 1.75}}, "barrier_eV": {"r²SCAN+rVV10": 2.6, "r²SCAN": 2.62, "rev-vdW-DF2": 2.43, "PBE0-D3(BJ)": 2.63}, "r²SCAN+rVV10": {"zero-point_energies_to_add_eV": {"before the top": 0.08, "top": 0.12, "products": 0.25}, "top's_imaginary_wavenumber_with_the_rest_of_the_film_held_per_cm": 833, "each_step's_start,_saddle_and_end_over_the_path's_start,_at_the_search's_settings,_eV": [[0.0, 2.59, 1.84], [1.83, 2.23, 2.0]], "bare_film": {"M's_neighbours_Å": "O 1.61, O 1.63, O 1.63, O 1.64", "X's_neighbours_Å": "Si 1.61, Si 1.61", "angles_at_X_from_M_degrees": [136], "distances_Å": {"M–X": 1.61}, "Bader_charges": {"M": 3.23, "X": -1.63}, "gap_at_Γ_eV": {"r²SCAN+rVV10": 4.76, "PBE0-D3(BJ)": 6.71}}, "before the top": {"distances_Å": {"M–X": 1.61, "M–Y": 3.32, "Y–H": 0.74, "X–H": 2.6}, "Bader_charges": {"M": 3.23, "X": -1.63, "Y": 0.03, "H": -0.03}, "Y's_neighbours_Å": "H 0.74", "gap_at_Γ_eV": {"r²SCAN+rVV10": 4.76, "PBE0-D3(BJ)": 6.71}}, "top": {"distances_Å": {"M–X": 1.83, "M–Y": 1.66, "Y–H": 1.23, "X–H": 1.09}, "Bader_charges": {"M": 3.16, "X": -1.53, "Y": -0.61, "H": 0.58}, "gap_at_Γ_eV": {"r²SCAN+rVV10": 4.57, "PBE0-D3(BJ)": 6.39}}, "products": {"distances_Å": {"M–X": 2.04, "M–Y": 1.47, "Y–H": 3.07, "X–H": 0.98}, "Bader_charges": {"M": 3.1, "X": -1.5, "Y": -0.66, "H": 0.67}, "Y's_neighbours_Å": "Si 1.47", "other_bonds_changed": {"parted": {"Hf–O": 1}}, "gap_at_Γ_eV": {"r²SCAN+rVV10": 4.56, "PBE0-D3(BJ)": 6.49}}, "atoms_about_M_at_the_top_Å": "Si(M) 0.00 0.00 0.00; O -0.86 -0.60 -1.25; H(Y) 1.43 -0.61 -0.56; O -0.08 -1.23 1.13; O -1.03 1.09 0.76; O(X) 1.06 1.44 -0.41; H(H) 1.67 0.58 -0.69; Si -2.45 0.58 1.41; Hf -1.71 -2.32 -0.26; O -2.86 -0.70 0.48; Si 1.77 2.64 0.48; O 2.79 1.88 1.53; O 0.87 3.50 1.52; O 3.41 -2.53 -0.06; O 2.58 3.50 -0.59; O 4.50 0.24 0.15", "rates": {"25 °C": {"log10_prefactor_per_s": 11.0, "log10_rate_once_there_per_s": -32.9, "log10_rate_at_1_bar_per_s": -37.7, "its_range_over_the_methods": [-40.0, -35.4], "free_energy_of_reaction_eV": 2.35}, "400 °C": {"log10_prefactor_per_s": 10.9, "log10_rate_once_there_per_s": -8.5, "log10_rate_at_1_bar_per_s": -13.1, "its_range_over_the_methods": [-14.1, -12.1], "free_energy_of_reaction_eV": 2.83}, "900 °C": {"log10_prefactor_per_s": 10.8, "log10_rate_once_there_per_s": -0.4, "log10_rate_at_1_bar_per_s": -4.7, "its_range_over_the_methods": [-5.3, -4.1], "free_energy_of_reaction_eV": 3.48}}}, "doubts": ["Some of these results are doubtful; see the notes after them."], "notes_on_the_results": {"doubts": ["The path's stretches weren't all joined by saddles' own descents, so it may have a further hump."]}}, {"cell": 2, "atoms_M_and_X": [106, 62], "chosen_for": "a low top", "outcome": "The path has one saddle. The barrier counts from another minimum of the molecule's, which lies 0.20 eV under the path's start. M and X stay bonded in the products.", "over_the_free_gas_and_the_bare_film_eV": {"before the top": {"r²SCAN+rVV10": 0.02, "r²SCAN": 0.13, "rev-vdW-DF2": 0.06, "PBE0-D3(BJ)": 0.0}, "top": {"r²SCAN+rVV10": 1.58, "r²SCAN": 1.69, "rev-vdW-DF2": 1.62, "PBE0-D3(BJ)": 1.54}, "products": {"r²SCAN+rVV10": 0.52, "r²SCAN": 0.64, "rev-vdW-DF2": 0.6, "PBE0-D3(BJ)": 0.41}}, "barrier_eV": {"r²SCAN+rVV10": 1.56, "r²SCAN": 1.57, "rev-vdW-DF2": 1.56, "PBE0-D3(BJ)": 1.54}, "r²SCAN+rVV10": {"zero-point_energies_to_add_eV": {"before the top": 0.1, "top": 0.11, "products": 0.27}, "top's_imaginary_wavenumber_with_the_rest_of_the_film_held_per_cm": 1283, "bare_film": {"M's_neighbours_Å": "O 1.59, O 1.60, O 1.65, O 1.66", "X's_neighbours_Å": "Si 1.59, Hf 2.01", "angles_at_X_from_M_degrees": [103], "distances_Å": {"M–X": 1.59}, "Bader_charges": {"M": 3.23, "X": -1.45}, "gap_at_Γ_eV": {"r²SCAN+rVV10": 4.76, "PBE0-D3(BJ)": 6.71}}, "before the top": {"distances_Å": {"M–X": 1.59, "M–Y": 3.82, "Y–H": 0.74, "X–H": 2.4}, "Bader_charges": {"M": 3.23, "X": -1.46, "Y": -0.01, "H": 0.02}, "Y's_neighbours_Å": "H 0.74", "gap_at_Γ_eV": {"r²SCAN+rVV10": 4.75, "PBE0-D3(BJ)": 6.71}}, "top": {"distances_Å": {"M–X": 1.68, "M–Y": 1.81, "Y–H": 1.08, "X–H": 1.18}, "Bader_charges": {"M": 3.21, "X": -1.42, "Y": -0.53, "H": 0.49}, "gap_at_Γ_eV": {"r²SCAN+rVV10": 4.52, "PBE0-D3(BJ)": 6.29}}, "products": {"distances_Å": {"M–X": 1.72, "M–Y": 1.54, "Y–H": 2.28, "X–H": 0.97}, "Bader_charges": {"M": 3.18, "X": -1.44, "Y": -0.68, "H": 0.69}, "Y's_neighbours_Å": "Si 1.54, Hf 2.17", "other_bonds_changed": {"made": {"Hf–H(Y)": 1}}, "gap_at_Γ_eV": {"r²SCAN+rVV10": 4.69, "PBE0-D3(BJ)": 6.54}}, "atoms_about_M_at_the_top_Å": "Si(M) 0.00 0.00 0.00; O -0.55 1.00 -1.13; O 1.21 -1.02 -0.51; O(X) 0.01 0.25 1.66; O -1.18 -1.22 0.08; H(Y) 1.31 1.21 0.33; H(H) 0.88 0.96 1.29; Hf 0.31 -2.83 -0.78; Hf -1.81 -0.50 2.27; O -2.69 0.91 1.15; Hf 2.95 0.10 -0.92; O 3.37 -0.37 0.97; O 3.09 2.01 -0.95; O -1.77 0.35 4.00", "rates": {"25 °C": {"log10_prefactor_per_s": 12.1, "log10_rate_once_there_per_s": -14.3, "log10_rate_at_1_bar_per_s": -20.8, "its_range_over_the_methods": [-22.8, -20.3], "free_energy_of_reaction_eV": 1.09}, "400 °C": {"log10_prefactor_per_s": 11.8, "log10_rate_once_there_per_s": 0.1, "log10_rate_at_1_bar_per_s": -5.6, "its_range_over_the_methods": [-6.4, -5.3], "free_energy_of_reaction_eV": 1.58}, "900 °C": {"log10_prefactor_per_s": 11.5, "log10_rate_once_there_per_s": 4.8, "log10_rate_at_1_bar_per_s": -0.4, "its_range_over_the_methods": [-0.9, -0.2], "free_energy_of_reaction_eV": 2.23}}}}, {"cell": 3, "atoms_M_and_X": [95, 89], "chosen_for": "a low top", "outcome": "The path has one saddle. M and X stay bonded in the products.", "over_the_free_gas_and_the_bare_film_eV": {"before the top": {"r²SCAN+rVV10": 0.18, "r²SCAN": 0.3, "rev-vdW-DF2": 0.26, "PBE0-D3(BJ)": 0.17}, "top": {"r²SCAN+rVV10": 1.46, "r²SCAN": 1.58, "rev-vdW-DF2": 1.44, "PBE0-D3(BJ)": 1.43}, "products": {"r²SCAN+rVV10": 0.75, "r²SCAN": 0.87, "rev-vdW-DF2": 0.73, "PBE0-D3(BJ)": 0.65}}, "barrier_eV": {"r²SCAN+rVV10": 1.27, "r²SCAN": 1.28, "rev-vdW-DF2": 1.17, "PBE0-D3(BJ)": 1.27}, "r²SCAN+rVV10": {"zero-point_energies_to_add_eV": {"before the top": 0.14, "top": 0.12, "products": 0.28}, "top's_imaginary_wavenumber_with_the_rest_of_the_film_held_per_cm": 579, "bare_film": {"M's_neighbours_Å": "O 1.62, O 1.63, O 1.63, O 1.66", "X's_neighbours_Å": "Si 1.62, Hf 2.18, Hf 2.23", "angles_at_X_from_M_degrees": [98, 155], "distances_Å": {"M–X": 1.62}, "Bader_charges": {"M": 3.22, "X": -1.5}, "gap_at_Γ_eV": {"r²SCAN+rVV10": 4.79, "PBE0-D3(BJ)": 6.72}}, "before the top": {"distances_Å": {"M–X": 1.63, "M–Y": 2.6, "Y–H": 0.75, "X–H": 2.29}, "Bader_charges": {"M": 3.22, "X": -1.5, "Y": -0.06, "H": 0.05}, "Y's_neighbours_Å": "H 0.75", "gap_at_Γ_eV": {"r²SCAN+rVV10": 4.79, "PBE0-D3(BJ)": 6.72}}, "top": {"distances_Å": {"M–X": 1.65, "M–Y": 2.3, "Y–H": 1.08, "X–H": 1.15}, "Bader_charges": {"M": 3.22, "X": -1.45, "Y": -0.49, "H": 0.5}, "other_bonds_changed": {"made": {"Hf–H(Y)": 1, "Hf–O": 1}, "parted": {"Hf–O(X)": 1, "Hf–O": 1}}, "gap_at_Γ_eV": {"r²SCAN+rVV10": 4.43, "PBE0-D3(BJ)": 6.17}}, "products": {"distances_Å": {"M–X": 1.71, "M–Y": 1.58, "Y–H": 1.9, "X–H": 0.98}, "Bader_charges": {"M": 3.18, "X": -1.46, "Y": -0.68, "H": 0.67}, "Y's_neighbours_Å": "Si 1.58, Hf 2.08", "other_bonds_changed": {"made": {"Hf–H(Y)": 1, "Hf–O": 1}, "parted": {"Hf–O(X)": 1, "Hf–O": 1}}, "gap_at_Γ_eV": {"r²SCAN+rVV10": 4.73, "PBE0-D3(BJ)": 6.66}}, "atoms_about_M_at_the_top_Å": "Si(M) 0.00 0.00 0.00; O 0.73 1.39 0.40; O(X) -1.61 0.31 0.14; O 0.73 -1.31 0.73; O 0.08 -0.77 -1.47; H(H) -1.44 0.47 1.26; H(Y) -0.78 0.44 2.12; Hf 0.77 1.59 2.63; O 1.50 -0.21 2.98; O -2.85 0.41 -2.24; O -3.10 -1.83 0.96; Hf -3.56 1.19 -0.39; O -0.86 3.06 2.54; O -3.56 1.36 1.57; O -0.84 1.11 4.25", "rates": {"25 °C": {"log10_prefactor_per_s": 13.0, "log10_rate_once_there_per_s": -8.5, "log10_rate_at_1_bar_per_s": -19.0, "its_range_over_the_methods": [-21.1, -18.6], "free_energy_of_reaction_eV": 1.33}, "400 °C": {"log10_prefactor_per_s": 12.6, "log10_rate_once_there_per_s": 3.1, "log10_rate_at_1_bar_per_s": -4.8, "its_range_over_the_methods": [-5.7, -4.6], "free_energy_of_reaction_eV": 1.82}, "900 °C": {"log10_prefactor_per_s": 12.4, "log10_rate_once_there_per_s": 7.0, "log10_rate_at_1_bar_per_s": 0.0, "its_range_over_the_methods": [-0.5, 0.1], "free_energy_of_reaction_eV": 2.5}}}}, {"cell": 3, "atoms_M_and_X": [101, 34], "chosen_for": "low products", "outcome": "The path has one saddle. The barrier counts from another minimum of the molecule's, which lies 0.04 eV under the path's start. M and X stay bonded in the products.", "over_the_free_gas_and_the_bare_film_eV": {"before the top": {"r²SCAN+rVV10": -0.06, "r²SCAN": 0.05, "rev-vdW-DF2": 0.0, "PBE0-D3(BJ)": -0.08}, "top": {"r²SCAN+rVV10": 1.62, "r²SCAN": 1.72, "rev-vdW-DF2": 1.65, "PBE0-D3(BJ)": 1.55}, "products": {"r²SCAN+rVV10": 0.2, "r²SCAN": 0.31, "rev-vdW-DF2": 0.26, "PBE0-D3(BJ)": 0.06}}, "barrier_eV": {"r²SCAN+rVV10": 1.68, "r²SCAN": 1.68, "rev-vdW-DF2": 1.65, "PBE0-D3(BJ)": 1.63}, "r²SCAN+rVV10": {"zero-point_energies_to_add_eV": {"before the top": 0.13, "top": 0.1, "products": 0.26}, "top's_imaginary_wavenumber_with_the_rest_of_the_film_held_per_cm": 1172, "bare_film": {"M's_neighbours_Å": "O 1.60, O 1.61, O 1.61, O 1.68", "X's_neighbours_Å": "Si 1.60, Si 1.68", "angles_at_X_from_M_degrees": [130], "distances_Å": {"M–X": 1.6}, "Bader_charges": {"M": 3.25, "X": -1.63}, "gap_at_Γ_eV": {"r²SCAN+rVV10": 4.79, "PBE0-D3(BJ)": 6.72}}, "before the top": {"distances_Å": {"M–X": 1.6, "M–Y": 3.72, "Y–H": 0.75, "X–H": 2.55}, "Bader_charges": {"M": 3.25, "X": -1.63, "Y": 0.0, "H": 0.01}, "Y's_neighbours_Å": "H 0.75", "gap_at_Γ_eV": {"r²SCAN+rVV10": 4.81, "PBE0-D3(BJ)": 6.74}}, "top": {"distances_Å": {"M–X": 1.73, "M–Y": 1.74, "Y–H": 0.99, "X–H": 1.27}, "Bader_charges": {"M": 3.21, "X": -1.54, "Y": -0.49, "H": 0.42}, "gap_at_Γ_eV": {"r²SCAN+rVV10": 4.88, "PBE0-D3(BJ)": 6.81}}, "products": {"distances_Å": {"M–X": 1.86, "M–Y": 1.48, "Y–H": 2.74, "X–H": 0.99}, "Bader_charges": {"M": 3.13, "X": -1.53, "Y": -0.66, "H": 0.67}, "Y's_neighbours_Å": "Si 1.48", "gap_at_Γ_eV": {"r²SCAN+rVV10": 4.93, "PBE0-D3(BJ)": 6.87}}, "atoms_about_M_at_the_top_Å": "Si(M) 0.00 0.00 0.00; O -1.18 -0.76 -0.80; O 0.21 1.60 -0.25; O(X) -0.68 0.10 1.59; H(Y) 0.96 -1.08 0.97; O 1.33 -0.21 -1.11; H(H) 0.29 -0.71 1.59; Si 2.38 -1.48 -1.21; Si -2.14 -0.14 2.41; O 1.50 -2.83 -0.96; O -3.24 0.81 1.69; O 3.57 -1.18 -0.20; O -2.37 -1.72 2.42; O -0.42 2.55 3.26; O -1.81 0.42 3.89", "rates": {"25 °C": {"log10_prefactor_per_s": 12.8, "log10_rate_once_there_per_s": -15.5, "log10_rate_at_1_bar_per_s": -21.5, "its_range_over_the_methods": [-23.3, -20.4], "free_energy_of_reaction_eV": 0.77}, "400 °C": {"log10_prefactor_per_s": 12.5, "log10_rate_once_there_per_s": -0.1, "log10_rate_at_1_bar_per_s": -5.8, "its_range_over_the_methods": [-6.6, -5.3], "free_energy_of_reaction_eV": 1.27}, "900 °C": {"log10_prefactor_per_s": 12.3, "log10_rate_once_there_per_s": 5.1, "log10_rate_at_1_bar_per_s": -0.4, "its_range_over_the_methods": [-0.9, -0.1], "free_energy_of_reaction_eV": 1.94}}}}], "run_times": ["r²SCAN+rVV10 relaxation of the film alone, in VASP, 3 runs (108 atoms): 361 to 947 s each on 16 vCPUs (AMD EPYC).", "a search for the reaction's paths with the learned potential PET-MAD and D3(BJ), 3 runs (110 atoms): 4,759 to 7,393 s each on 8 vCPUs (AMD EPYC).", "r²SCAN+rVV10 search for the saddle and its two sides, in VASP, with the learned potential PET-MAD choosing the steps, 6 runs (110 atoms): 2,118 to 5,335 s each on 16 vCPUs (AMD EPYC, Intel Xeon).", "r²SCAN+rVV10 relaxation of the products, in VASP, with the learned potential PET-MAD choosing the steps, 6 runs (110 atoms): 293 to 735 s each on 16 vCPUs (AMD EPYC, Intel Xeon).", "single points in r²SCAN+rVV10, then rev-vdW-DF2, then r²SCAN, then PBE0-D3(BJ), in VASP, 22 runs (2 to 110 atoms): 162 to 3,556 s each on 16 vCPUs (AMD EPYC, Intel Xeon).", "r²SCAN+rVV10 vibrations of the reacting atoms, by finite differences, in VASP, 24 runs (108 to 110 atoms): 777 to 2,358 s each on 16 vCPUs (AMD EPYC, Intel Xeon).", "r²SCAN+rVV10 single points with no spin, opposed spins and as a triplet, in VASP, 12 runs (110 atoms): 868 to 3,641 s each on 16 vCPUs (AMD EPYC, Intel Xeon).", "r²SCAN+rVV10 relaxation of the film once the gas is taken out, in VASP, with the learned potential PET-MAD choosing the steps, 6 runs (108 atoms): 288 to 718 s each on 16 vCPUs (AMD EPYC, Intel Xeon).", "r²SCAN+rVV10 relaxation and vibrations of the free gas, in VASP (2 atoms): 198 s on 16 vCPUs (AMD EPYC)."]}